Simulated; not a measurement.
{"formula": "Ba3Sr4O7", "space_group": "Immm", "property": "point defect", "of": {"defect": "N on O's site", "site": ["O", "4j", 0.5, 0, 0.3597]}, "method": {"name": "r²SCAN supercell at one k-point, searched from several starting structures in PBEsol, corrected for its size, and set against HSE06's band edges", "program": "VASP 6.6.1, with our DFT code for the band edges and the permittivity, and pydefect 0.10.1 for the correction", "known_error": "Twenty-four acceptors' levels were 0.26 eV from measured ones on average, and mostly too deep; formation energies were 0.5 eV off for Schottky and Frenkel pairs, nearly all in halides, and a like calculation of neutral oxygen vacancies was 0.8 eV off."}, "notes": ["Only the nearest neighbours are listed, so longer bonds may be left out.", "The remaining notes are on the crystal's structure and ground state.", "The gap in r²SCAN is typically 20 to 30% too narrow, by our tests."], "caution": "Some of these results are doubtful; see the notes after them.", "values": {"stable_charges": null, "transition_levels": null, "formation_energy_with_fermi_level_at_valence_band_top_eV": null, "formation_energy_with_fermi_level_in_mid_gap_eV": null}, "structure": {"cell": {"a": 3.763, "b": 5.336, "c": 26.466}, "sites": [["Ba", "2a", 0, 0, 0], ["Ba", "4i", 0, 0, 0.1451], ["Sr", "4i", 0, 0, 0.2852], ["Sr", "4i", 0, 0, 0.4282], ["O", "2d", 0.5, 0, 0.5], ["O", "4j", 0.5, 0, 0.0735], ["O", "4j", 0.5, 0, 0.2221], ["O", "4j", 0.5, 0, 0.3597]], "relaxed_in": "r²SCAN", "starting_structure": "a calculated one from the Materials Project"}, "ground_state": {"method": "r²SCAN", "program": "our DFT code", "energy_above_hull_meV_per_atom": 36, "magnetic_order": "none"}, "notes_on_the_results": {"notes": ["Charges from +3 to −1 were calculated, in a supercell of 84 atoms whose images lie 11.3 Å apart. There, at one mean-value k-point, away from Γ, VASP relaxed 21 defect structures with PBEsol, and then, with r²SCAN, the best at each charge that the defect held. A relaxation stops, often at its first step in the second functional, once it is predicted to gain under 4 meV more in the first or 8 meV in the second, and that gain is counted. One that runs out of steps may have up to 50 meV left. The size correction (after Kumagai and Oba) uses a static permittivity of 28 to 43 by axis. Of three sites it is on the one that is lowest at a charge of −1, by 0.05 and 0.18 eV in PBEsol. Its other charges were started only there, and on another site its levels may differ. Of the four sites that O has, only three were calculated.", "The band edges are HSE06's, by our DFT code, 3.9 eV apart. Aligned by the mean electrostatic potential, HSE06's valence-band top lies 0.75 eV below r²SCAN's, and its conduction-band bottom 0.33 eV above r²SCAN's, whose gap is 2.78 eV with the supercell's settings. Unless it is said below, a deep level stays put while those edges move, so its depth changes by that edge's shift.", "The defect's levels aren't settled, since at a charge of +3 and 0 a run didn't finish or didn't settle.", "The study goes on without counting those runs of the defect, so none of the numbers below is settled. As the Fermi level rises through the gap, the defect's charge goes from +3 to +2, then 0, then −1. (+3/+2) lies 0.43 eV above the valence-band top and 3.42 eV below the conduction-band bottom. (+2/0) lies 0.74 eV above the valence-band top and 3.12 eV below the conduction-band bottom. It takes more than one electron at once (negative U), and there the charge +1 lies 1.29 eV higher. (0/−1) lies 2.38 eV above the valence-band top and 1.48 eV below the conduction-band bottom. A missing state could only deepen the acceptor level.", "At a charge of −1, it has 4 Sr at 2.55 to 2.72 Å and 2 Ba at 2.67 Å, where O had 4 Sr at 2.61 to 2.73 Å and 2 Ba at 2.67 Å. At a charge of 0, with one unpaired electron and 78% of the atoms' spin on one N, it has 2 Ba at 2.65 Å and 4 Sr at 2.71 to 2.76 Å, where O had 4 Sr at 2.61 to 2.73 Å and 2 Ba at 2.67 Å. At a charge of +2, with one unpaired electron and 63% of the atoms' spin on one N, it has 1 O at 1.37 Å, 2 Ba at 2.71 Å and 2 Sr at 2.81 Å, where O had 4 Sr at 2.61 to 2.73 Å and 2 Ba at 2.67 Å (of which 2 Sr are now 2.88 Å away), and one O atom has moved 2.0 Å towards the defect's site. At a charge of +3, it has 1 O at 1.29 Å, 2 Sr at 2.74 Å and 2 Ba at 2.75 Å, where O had 4 Sr at 2.61 to 2.73 Å and 2 Ba at 2.67 Å (of which 2 Sr are now 3.11 Å away), and lies 0.5 Å off the site, and one O atom has moved 1.9 Å towards the defect's site.", "Formation energy, not settled: 0.97 eV with the Fermi level in mid-gap (−0.94 eV at the valence-band top and −0.51 eV at the conduction-band bottom), under the conditions of growth that favour the defect most, with chemical potentials, counted from the elements at 0 K, of −1.03 eV for N and −5.13 eV for O, in equilibrium with N₂ gas at 1000 K and 1 bar, solid BaO from the Materials Project and solid Ba₁₂N₇ from our own calculations. Where the energy is below zero, the defect would form until it had moved the Fermi level. These energies put the crystal 36 meV per atom above its competing phases of other formulas, so it is taken as level with them, which narrows the chemical potentials' range or fixes them.", "At a charge of −1 the defect can capture a hole from the valence-band top, which frees 2.38 eV. Its luminescence isn't settled, since its levels aren't, so these numbers are only for information. The atoms then move, by 2.4 amu^½ Å in mass-weighted distance, and give 0.83 eV to phonons, so the emission peaks at 1.54 eV. Of that relaxation, 0.41 eV is the correction for the cell's size, mostly for the ions' polarisation beyond it. The motion and its forces are only those within the cell. By the forces that set off that motion, the phonons' mean energy is 41 meV, and so the Huang–Rhys factor is 21. That makes the band 0.43 eV wide at half its height in the cold, and 0.54 eV at 300 K. The two states' parabolas cross 0.71 eV up, which is the classical barrier to capture without light. Any error in HSE06's gap passes into these energies.", "At a charge of +3 and 0 at least one starting structure didn't settle, or rearranged the whole cell, and is left out."]}, "run_times": {"this_property": ["Our DFT code, r²SCAN single point (14 atoms, 48 k-points): 7 s on 4 vCPUs (Intel Xeon 6975P-C).", "Our DFT code, HSE06 single point with band energies (14 atoms, 49 k-points, bands at 3 k-points): 86 s on 16 vCPUs (AMD EPYC).", "Our DFT code, r²SCAN single point with band energies (14 atoms, 120 k-points, bands at 4 k-points): 12 s on 4 vCPUs (Intel Xeon 6975P-C).", "Our DFT code, r²SCAN DFPT Γ-point phonons, permittivity and Born charges with their ground state (14 atoms, 49 k-points, further k-points of its own for the field's response): 91 s on 4 vCPUs (Intel Xeon 6975P-C).", "pydefect, finite-size charge corrections, 22 runs: 2 to 3 s each on 4 vCPUs, summing to 55 s.", "Its runs, timed or not, include those on the perfect crystal, and any on an element, but not those behind its hull of competing phases."]}}